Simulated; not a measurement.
{"formula": "Sb3Se4", "space_group": "C2/m", "property": "electric field gradients and quadrupole couplings", "method": {"name": "r²SCAN+rVV10", "program": "dft", "known_error": "In our tests on 74 crystals, 83 quadrupole couplings of various elements lay typically 10% from the measured ones, and within 25% four times in five, though small ones can be far off."}, "notes": ["The gradients are for atoms at rest. Vzz is the tensor's principal value of largest size. A coupling is the size of eQVzz/h, for the isotope's tabulated quadrupole moment Q (Stone, IAEA, INDC(NDS)-0833, 2021). A site's number counts its element's sites in the structure's order.", "Spin–orbit coupling is left out, which can move the gradients at and beside Sb. In our tests it moved some heavy elements' by next to nothing, and Bi's in Bi₂Se₃ by over half."], "caution": "Some of these results are doubtful; see the notes after them.", "structure": {"cell": {"a": 7.668, "b": 3.958, "c": 12.992, "beta": 101.18}, "sites": [["Sb", "2a", 0, 0, 0], ["Sb", "4i", 0.4705, 0, 0.2779], ["Se", "4i", 0.1463, 0, 0.3917], ["Se", "4i", 0.2938, 0, 0.8706]], "relaxed_in": "r²SCAN+rVV10", "starting_structure": "a calculated one from the Alexandria database"}, "values": {"sites": {"Sb1": {"Vzz_1e21_V_per_m2": -31.1, "asymmetry": 0.1, "Vzz_axis": "towards a neighbouring Se", "isotope": "121Sb", "quadrupole_coupling_size_MHz": 408, "highest_NQR_line_MHz": 122}, "Sb2": {"Vzz_1e21_V_per_m2": 5.56, "asymmetry": 0.04, "Vzz_axis": "along b", "isotope": "121Sb", "quadrupole_coupling_size_MHz": 73.0, "highest_NQR_line_MHz": 21.9}, "Se1": {"Vzz_1e21_V_per_m2": -20.5, "asymmetry": 0.46}, "Se2": {"Vzz_1e21_V_per_m2": 10.7, "asymmetry": 0.89}}}, "ground_state": {"method": "r²SCAN+rVV10", "program": "dft", "energy_above_hull_meV_per_atom": 95, "magnetic_order": "none"}, "notes_on_the_results": {"notes": ["By Löwdin's projections, Sb1's p orbital along the axis of Vzz holds 1.09 electrons, and the two across it 0.79 each on average; Sb2's p orbital along the axis of Vzz holds 0.81 electrons, and the two across it 0.89 each on average. These counts move charge from anions to cations, so they compare only between sites with like neighbours, and to about 0.03 electron. In our tests such counts followed large changes of a gradient, but not always those of about 10%.", "At Se1 and Se2, a coarser mesh of k-points may change the gradient by up to a quarter, or by 0.04 × 10²¹ V/m² where it is small.", "Where the asymmetry is near 1, Vzz's sign and axis say little."]}, "run_times": {"this_property": ["r²SCAN+rVV10 single point with electric field gradients, 2 runs (7 atoms): 17 s (1,024 k-points) and 28 s (2,178 k-points) on 16 vCPUs (AMD EPYC).", "r²SCAN+rVV10 single point (7 atoms, 507 k-points): 17 s on 16 vCPUs (AMD EPYC).", "Together these used 17 vCPU-minutes."]}}